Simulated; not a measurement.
{"formula": "C5H6N2O4", "space_group": "C2/c", "property": "relaxed structure and formation energy", "method": {"name": "r²SCAN+rVV10", "program": "dft", "known_error": "On molecular and organic crystals with hydrogen in our tests, none with a Hubbard U, it put 14 formation energies 0.1 eV per atom below their measured enthalpies, and made volumes 5% too small, on average. Its competing phases and elements may have used any of our builds. Put on one zero, their energies agreed within 0.13 meV per atom in nine of ten, but about one magnetic run in fifty ended in another state."}, "notes": ["The hull is built from a list of measured and predicted phases of these elements, in the same method. Most of those were relaxed by a learned potential and then loosely by DFT, which in a few left the potential's cell as it was.", "The formation energy leaves out zero-point energy, which matters with so much hydrogen.", "The cohesive energy is relative to free atoms, and not to free molecules.", "An organic compound can lie far above the hull and still keep, since its bonds change only over high barriers.", "The groups are judged by their atoms' distances, and leave out bonds to metals.", "A label such as C1 counts that element's sites, in the structure's order.", "The formation energy is relative to graphite, H₂ molecules, O₂ molecules and N₂ molecules.", "In a crystal of molecules, the gap in r²SCAN+rVV10 was typically 35 to 45% narrower than by G₀W₀ in our tests."], "structure": {"cell": {"a": 11.194, "b": 5.846, "c": 9.789, "beta": 105.45}, "sites": [["C", "4e", 0, 0.1409, 0.25], ["C", "8f", 0.0252, 0.0754, 0.8302], ["C", "8f", 0.0653, 0.3551, 0.2398], ["H", "8f", 0.0371, 0.1221, 0.6067], ["H", "8f", 0.1224, 0.115, 0.8744], ["H", "8f", 0.0806, 0.4119, 0.1408], ["O", "8f", 0.1485, 0.4056, 0.4811], ["O", "8f", 0.2523, 0.4722, 0.8378], ["N", "8f", 0.1626, 0.4348, 0.3624]], "relaxed_in": "r²SCAN+rVV10", "before_relaxation": {"source": "a measured one from the Crystallography Open Database", "space_group": "C2/c", "cell": {"a": 11.421, "b": 6.019, "c": 10.177, "beta": 104.62}, "sites": [["C", "4e", 0, 0.1553, 0.25], ["C", "8f", 0.0215, 0.0556, 0.8266], ["C", "8f", 0.0647, 0.3627, 0.2422], ["H", "8f", 0.0338, 0.1006, 0.621], ["H", "8f", 0.1002, 0.1006, 0.8718], ["H", "8f", 0.1072, 0.4202, 0.1802], ["O", "8f", 0.1405, 0.4062, 0.4751], ["O", "8f", 0.245, 0.4667, 0.8422], ["N", "8f", 0.1564, 0.4393, 0.3628]]}}, "values": {"formation_energy_eV_per_atom": -0.056, "energy_above_hull_meV_per_atom": 679, "cohesive_energy_eV_per_atom": 4.38, "band_gap_eV": 3.62, "gap_is_direct": true, "least_direct_gap_eV": 3.62, "density_g_per_cm3": 1.7, "volume_Å3_per_atom": 9.08, "magnetic_order": "none", "covalent_groups_of_non_metals_per_formula_unit": {"C5H6N2O4": 1}, "dimensions_of_bonding": 0, "is_polar": false, "nearest_neighbours_Å": {"C–H": 1.08, "O–N": 1.22, "C–C": 1.47}, "neighbours": {"C1": "4 C (2 at 1.47 and 2 at 1.48 Å)", "C2": "2 H at 1.08 Å (117° apart) and 2 C at 1.48 and 1.52 Å (C–C–C 59°)", "C3": "1 H at 1.08 Å, 1 N at 1.46 Å and 2 C at 1.47 and 1.53 Å", "H1, H2 and H3": "1 C at 1.08 Å", "O1 and O2": "1 N at 1.22 to 1.23 Å", "N": "2 O at 1.22 and 1.23 Å (125° apart) and 1 C at 1.46 Å"}, "lowest_mixture_of_other_formulas": [{"formula": "NH4HCO3", "space_group": "Pccn", "share_of_atoms": 0.588, "formation_energy_eV_per_atom": -0.965, "structure_is_from": "the Materials Project"}, {"formula": "C3H3O3N3", "space_group": "C2/c", "share_of_atoms": 0.235, "formation_energy_eV_per_atom": -0.711, "structure_is_from": "the Materials Project"}, {"formula": "C", "share_of_atoms": 0.176}], "energy_above_that_mixture_meV_per_atom": 679}, "measured": ["Measured at an unlisted temperature: a = 11.421 Å, b = 6.019 Å, c = 10.177 Å and β = 104.62° (Marsh, Acta Crystallographica B, 1997; COD 2101754). The relaxed volume is 8.8% smaller. In the measured cell, the relaxed fractional coordinates put every atom but H within 0.13 Å of its measured place, and every H within 0.45 Å. A measured place of H is often rough, above all where it was found with X-rays, which hardly see H and put it too near the atom that it is bonded to.", "Measured: volume 9.96 Å³/atom (diffraction)."], "notes_on_the_results": {"notes": ["DFT reaches this structure both by itself and after a learned potential has taken the relaxation's first steps. No distortion of lower symmetry was looked for, except any that an order of spins or orbitals brings, so the crystal may be unstable against one.", "Its volume ends 9% smaller than in the measured structure from which it began. The calculation leaves out thermal and zero-point expansion.", "The strongest bonds, judged by their lengths, form separate C₅H₆O₄N₂ groups, and the shortest contact between those is H–O at 2.19 Å. Between atoms other than H it is O–O at 2.86 Å.", "Another structure of this formula, a measured one (COD 2014996) in space group Pnma, made of separate C₅H₆O₄N₂ molecules whose atoms are bonded differently, lies 516 meV per atom below the crystal. That structure has a formation energy of −0.573 eV per atom and 8.9 Å³ per atom, and is listed with 68 atoms in its primitive cell. On its own mesh of k-points, that structure's gap is 5.2 eV in r²SCAN+rVV10.", "The relaxed crystal is itself among the listed phases, and the Materials Project or the COD lists a sample in its space group.", "No moments survive from a start with parallel spins.", "The band gap is direct, at a point near k = (0.08, 0, −0.11). The conduction bands are as low at the zone-boundary point k = (1, 0, 0), to within 0.01 eV. Here k is in the reciprocal axes of the conventional cell."]}, "run_times": {"relaxation_and_ground_state": ["The learned potential PET-MAD, first guess at the structure, which DFT may not use (34 atoms): 17 s on 4 vCPUs (Intel Xeon).", "r²SCAN+rVV10 single point, 2 runs (34 atoms, 30 k-points, spin-polarised): 4 to 9 s each on 16 vCPUs.", "r²SCAN+rVV10 relaxation, 4 runs (34 atoms): from 9 s (30 k-points, 13 steps) to 19 s (24 k-points, 9 steps) on 16 vCPUs, summing to 56 s.", "r²SCAN+rVV10 single point with band energies, 3 runs (34 atoms, 30 k-points): from 6 s (bands at 78 k-points) to 9 s (bands at 21 k-points) on 16 vCPUs, summing to 22 s.", "Together these used 25 vCPU-minutes."]}}